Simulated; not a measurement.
{"formula": "Sr4Zr4O11", "space_group": "Pm", "property": "vacancy", "of": {"defect": "Sr vacancy", "charge": 0}, "method": {"name": "r²SCAN supercell, relaxed in a fixed cell", "program": "dft", "known_error": "In 25 pure metals the vacancy's energy was 0.3 eV from the measured one on average and up to 1.1 eV off, and five vacancies other than O's in compounds with a gap were 0.2 to 1.1 eV too low; no alloy or metallic compound was checked, and of magnetic compounds only two oxides, whose O vacancies were 0.3 and 0.9 eV too high."}, "notes": ["Only the neutral defect was calculated, though in a crystal with a gap a charged one may cost less.", "An element's sites are numbered in the order in which the structure lists them."], "caution": "The crystal's structure or ground state is in some doubt; see the notes after the results.", "values": {"formation_energy_with_its_atom_put_in_its_element_eV": null, "element_as": null, "change_of_net_moment_muB": null}, "structure": {"cell": {"a": 5.8, "b": 8.219, "c": 5.841, "beta": 90.09}, "sites": [["Sr", "1a", 0, 0, 0], ["Sr", "1a", 0.4911, 0, 0.5046], ["Sr", "1b", 0.4974, 0.5, 0.4575], ["Sr", "1b", 0.9775, 0.5, 0.942], ["Zr", "2c", 0.4949, 0.2492, 0.9752], ["Zr", "2c", 0.9938, 0.2507, 0.4728], ["O", "1a", 0.5713, 0, 0.9492], ["O", "1a", 0.9277, 0, 0.4508], ["O", "1b", 0.0622, 0.5, 0.492], ["O", "2c", 0.2116, 0.2134, 0.7583], ["O", "2c", 0.2835, 0.2164, 0.2567], ["O", "2c", 0.7112, 0.2834, 0.6877], ["O", "2c", 0.7797, 0.2866, 0.1867]], "relaxed_in": "r²SCAN", "starting_structure": "a calculated one from the Open Quantum Materials Database"}, "ground_state": {"method": "r²SCAN", "program": "dft", "energy_above_hull_meV_per_atom": 57, "magnetic_order": "none"}, "notes_on_the_results": {"notes": ["Its energy isn't settled. The electrons or holes that it frees crowd the bands of so small a supercell, which can make its energy far too high. In a supercell of 76 atoms that repeats every 11.6 Å, the calculation gave 1.38 eV for the vacancy on Sr2, against fcc Sr (space group Fm-3m, ferromagnetic in r²SCAN, unlike the real metal; the moments lower that metal by about 8 meV per Sr atom). That is after 0.97 eV was taken off, by an estimate, for electrons or holes that crowd the bands. A lone vacancy's energy in this crystal may be very different, so nothing here counts as a value. A learned potential (PET-OMat) gave DFT its first guess. 12 further starting structures for DFT, on three of the sites, had a new bond between two of the vacancy's anions. Those gave no clearly lower form.", "The remaining notes are on the crystal's structure and ground state.", "In r²SCAN, a gap as narrow as this crystal's is often half the real one, or less."]}, "run_times": {"this_property": ["The learned potential PET-OMat, relaxations of a supercell with a vacancy (75 atoms, 4 defect positions): 2.2 min on 16 vCPUs (AMD EPYC).", "r²SCAN relaxation in a fixed cell, 34 runs (2×2×2 k-mesh): from 30 s (75 atoms, 5 steps) to 5.7 min (75 atoms, spin-polarised, 10 steps) on 16 vCPUs, summing to 76 min.", "r²SCAN single point, 42 runs: from 13 s (19 atoms, 192 k-points) to 2.6 min (75 atoms, 48 k-points) on 16 vCPUs, summing to 49 min.", "r²SCAN single point (19 atoms, 32 k-points): 23 s on 4 vCPUs (Intel Xeon Platinum 8175M).", "Together these used 34 vCPU-hours.", "Its runs, timed or not, include those on the perfect crystal, but not any shared ones behind its element's energy."]}}